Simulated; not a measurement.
{"material": "amorphous SiO₂/largely crystalline HfO₂ with an oxide layer of 75% Lu and 25% V", "family": "dipole layers between amorphous silica and largely crystalline hafnia", "design": {"dopant": "Lu", "codopant": "V", "share": 25}, "added_cations_1e14_per_cm2": {"Lu": 5.44, "V": 1.81}, "method": "Learned potentials made this structure. NEP89 quenched the two films, and PET-MAD relaxed them, and then, with every mass set to 25 u, melted the middle of the stack at 5000 K, held it at 3200 K for 4.5 ps, cooled it to 1400 K in 9 ps and then to 100 K, and relaxed it. r²SCAN at 500 eV (PAW, Γ point, dipole correction) then relaxed it for up to 12 steps, towards 0.12 eV/Å. Atoms tagged 0 stayed where the potentials put them, and those tagged 2 moved as one body. The undoped stacks' and crystalline oxides' values were calculated beforehand in the DFT code, with the same PAW files. A threshold shift is the vacuum step of a blank, which is the same stack with a layer of HfO₂, less this stack's.", "check_against_measurements": "This method missed its check: for six elements, differences between mean shifts were 0.32 V off, where 0.25 was allowed and predicting no change gives 0.44. That supports a large change's direction, and not its size. The other quantities are unchecked. No measured shift was compared for Lu. No measured shift was compared for V.", "limits": "There is no silicon channel, gate metal or fixed charge, and the layer was put at the interface by hand. The potentials have no explicit long-range electrostatics. PET-MAD's energies favour large dipoles more than r²SCAN's do, so it probably exaggerates differences between layers. The slab's free faces can set its gap. The melt's height is fixed by an assumed volume for each oxide, which the added thickness mostly repeats.", "note": "This is one small glass. Its step scatters from glass to glass by 0.6 to 1.2 V, depending on the layer, so only the mean of many is a prediction. A state's shares are as the DFT code divides it among the atoms, and another division would give other shares.", "zero_of_the_shifts": "The blank only adds HfO₂ to HfO₂, which should shift nothing, yet its vacuum step lies 0.26 ± 0.05 V from that of the stack with no layer, for an unknown cause. So the zero of these shifts is unsure by about that much, and those from the blank were mostly more negative than the measured ones. This layer's mean shift is negative from the blank and positive from the stack with no layer, so the calculation doesn't show which way it moves a threshold.", "threshold_shift_of_all_cells_V": {"mean": -0.107, "standard_error": 0.081, "cells": 127, "mean_from_the_stack_with_no_layer": 0.166}, "r2SCAN": {"vacuum_step_hafnia_less_silica_eV": -2.865, "slab_gap_eV": 1.634, "highest_filled_state_shares": {"O": 0.92, "Si": 0.03, "Hf": 0.0, "Lu": 0.05, "V": 0.0}, "lowest_empty_state_shares": {"O": 0.29, "Si": 0.0, "Hf": 0.04, "Lu": 0.01, "V": 0.65}, "threshold_shift_V": 2.117, "largest_force_left_eV_per_angstrom": 0.072, "dopants": {"Lu": {"effective_coordination_number": 4.89, "oxygen_bond_angstrom": 2.172, "share_of_its_oxygens_on_Si": 0.35, "share_of_its_oxygens_on_Hf": 0.52}, "V": {"effective_coordination_number": 3.78, "oxygen_bond_angstrom": 1.71, "share_of_its_oxygens_on_Si": 0.25, "share_of_its_oxygens_on_Hf": 0.38}}, "Si_O_Si_bridges": 40, "oxygens_on_one_Si": 18, "O_O_bonds": 0}, "structure_from_the_learned_potentials": {"cell_angstrom": [10.5, 10.5, 29.0], "elements": "O Si Si O Si Si O O O O O O O O Si Si O Si O O Si O Si O O O O O O O O O Si Si Si Si O Si O O O O O O O O O Si Si Si O O Si O Si Si Si O O Si O Si O O O O O O O O Si O O O O Hf O Hf Hf O O Hf O O Hf O O O O O O O O O Hf O O O O Hf Hf O Hf Hf Hf O O Hf O Hf O O Hf Hf Hf O Hf O Hf Hf O Hf O O O O O O O O O O O O Hf O O Hf O O Hf Hf O O Lu Lu O O Lu V V O O O O O Lu O O Lu O O O O Lu O", "tags": "0011110101001001111010101000011110000011100111111000010001011110000010012121122121112112222211121212122112222122222112121111111221211112222112121111111111111111111111", "positions_angstrom": [[3.792, 8.636, 7.583], [7.759, 6.128, 5.85], [9.693, 1.321, 9.465], [5.029, 9.689, 12.184], [0.015, 8.763, 8.917], [1.194, 7.904, 11.682], [2.529, 9.743, 5.654], [4.425, 5.09, 9.837], [0.84, 8.974, 7.457], [9.59, 7.405, 8.861], [9.82, 1.981, 7.985], [0.315, 0.647, 5.965], [1.043, 8.44, 10.139], [5.934, 2.507, 5.559], [5.158, 8.145, 8.324], [7.697, 2.71, 18.541], [9.207, 4.449, 12.35], [3.19, 1.135, 9.026], [3.002, 4.704, 15.487], [5.305, 6.587, 7.942], [7.911, 7.841, 18.996], [7.894, 6.068, 7.461], [5.109, 4.966, 11.364], [7.062, 10.428, 5.514], [6.397, 3.08, 9.414], [6.581, 5.103, 5.402], [7.075, 1.338, 7.712], [5.059, 8.904, 5.276], [7.426, 7.683, 5.441], [5.194, 8.493, 9.873], [0.421, 6.475, 11.856], [6.122, 0.496, 10.148], [7.695, 3.647, 10.218], [0.003, 4.905, 5.989], [1.467, 10.311, 6.738], [2.9, 5.617, 5.783], [6.392, 8.9, 7.581], [5.436, 4.038, 5.867], [4.317, 3.907, 12.285], [5.269, 6.387, 12.111], [8.552, 2.22, 10.265], [0.161, 3.307, 5.835], [8.515, 2.015, 5.662], [6.758, 4.332, 11.432], [10.182, 5.802, 17.688], [0.441, 1.538, 10.453], [2.746, 2.396, 9.98], [0.214, 4.956, 12.479], [6.079, 1.582, 8.94], [7.073, 1.446, 6.093], [10.377, 5.223, 7.587], [4.625, 1.343, 8.291], [3.629, 8.592, 5.947], [8.624, 4.825, 9.564], [6.535, 8.962, 5.942], [9.963, 1.967, 6.365], [4.356, 5.309, 8.206], [1.215, 3.869, 11.7], [9.2, 5.596, 5.267], [1.612, 2.395, 11.168], [3.487, 10.431, 10.084], [4.964, 9.937, 10.627], [9.661, 10.166, 9.232], [1.372, 5.433, 5.315], [4.016, 4.548, 5.196], [2.956, 5.472, 7.408], [5.168, 4.098, 7.482], [2.117, 0.875, 7.812], [2.474, 3.746, 18.212], [3.246, 7.139, 5.375], [9.157, 5.873, 8.44], [8.423, 5.608, 15.251], [4.249, 7.366, 23.804], [7.93, 1.161, 19.498], [0.751, 10.18, 23.759], [4.079, 2.487, 18.215], [4.195, 3.832, 20.142], [0.751, 3.561, 22.269], [4.251, 8.812, 22.282], [2.463, 1.136, 17.977], [6.003, 4.976, 21.788], [2.504, 10.345, 19.67], [9.358, 3.137, 18.556], [5.368, 10.224, 17.968], [4.25, 3.56, 22.272], [10.117, 0.643, 17.738], [4.397, 1.848, 16.287], [6.002, 10.225, 21.798], [0.75, 4.926, 23.744], [7.748, 10.18, 23.759], [7.753, 4.927, 23.745], [2.501, 4.974, 21.789], [7.747, 3.785, 20.218], [1.994, 1.423, 12.47], [0.803, 2.426, 18.412], [7.748, 2.122, 23.8], [0.746, 1.037, 19.976], [7.748, 7.367, 23.803], [7.588, 1.944, 17.033], [5.999, 6.222, 23.374], [6.287, 0.8, 15.593], [4.248, 2.12, 23.803], [0.751, 8.814, 22.285], [9.365, 1.405, 15.946], [10.109, 4.639, 15.715], [2.501, 2.446, 21.987], [9.501, 7.699, 21.993], [7.75, 8.813, 22.283], [9.499, 10.226, 21.803], [5.94, 4.803, 19.619], [5.999, 7.699, 21.992], [2.5, 10.227, 21.8], [9.5, 6.221, 23.375], [9.499, 0.979, 23.384], [2.5, 6.222, 23.374], [0.795, 9.012, 20.022], [9.497, 4.963, 19.561], [0.75, 2.122, 23.799], [9.588, 10.398, 19.548], [6.0, 0.975, 23.381], [4.849, 4.488, 17.564], [0.781, 7.563, 18.463], [6.026, 2.502, 18.954], [6.749, 7.538, 17.912], [0.792, 3.841, 20.074], [8.068, 6.457, 19.817], [4.079, 1.216, 19.896], [9.499, 2.447, 21.989], [4.254, 10.178, 23.756], [7.576, 9.11, 20.019], [4.251, 4.926, 23.745], [4.248, 9.158, 20.166], [0.826, 6.354, 19.965], [9.352, 8.447, 18.422], [5.937, 0.382, 19.749], [9.501, 4.974, 21.787], [5.998, 2.447, 21.988], [7.749, 3.561, 22.27], [2.501, 7.7, 21.992], [2.404, 6.32, 17.873], [2.568, 5.162, 19.719], [2.5, 0.977, 23.382], [4.54, 6.836, 16.371], [0.75, 7.366, 23.804], [7.574, 4.069, 13.656], [6.723, 5.757, 16.415], [8.98, 3.119, 14.96], [0.602, 5.035, 14.086], [4.471, 7.997, 13.125], [1.235, 0.075, 13.388], [3.586, 5.479, 16.796], [2.362, 9.96, 14.484], [2.506, 8.954, 17.991], [8.074, 0.082, 15.302], [6.221, 2.168, 14.176], [0.538, 9.219, 12.532], [3.363, 10.372, 16.305], [7.334, 4.462, 18.024], [0.461, 2.897, 16.486], [4.454, 3.379, 14.262], [5.049, 9.756, 15.243], [5.842, 4.811, 14.771], [4.472, 6.283, 19.571], [2.664, 7.789, 12.266], [4.63, 8.081, 18.35], [0.084, 0.757, 14.366]]}, "structure_after_r2SCAN": {"cell_angstrom": [10.5, 10.5, 29.0], "elements": "O Si Si O Si Si O O O O O O O O Si Si O Si O O Si O Si O O O O O O O O O Si Si Si Si O Si O O O O O O O O O Si Si Si O O Si O Si Si Si O O Si O Si O O O O O O O O Si O O O O Hf O Hf Hf O O Hf O O Hf O O O O O O O O O Hf O O O O Hf Hf O Hf Hf Hf O O Hf O Hf O O Hf Hf Hf O Hf O Hf Hf O Hf O O O O O O O O O O O O Hf O O Hf O O Hf Hf O O Lu Lu O O Lu V V O O O O O Lu O O Lu O O O O Lu O", "tags": "0011110101001001111010101000011110000011100111111000010001011110000010012121122121112112222211121212122112222122222112121111111221211112222112121111111111111111111111", "positions_angstrom": [[3.792, 8.636, 7.583], [7.759, 6.128, 5.85], [9.722, 1.29, 9.453], [4.989, 9.687, 12.16], [0.021, 8.726, 8.873], [1.215, 7.73, 11.494], [2.529, 9.743, 5.654], [4.41, 5.086, 9.82], [0.84, 8.974, 7.457], [9.548, 7.41, 8.862], [9.82, 1.981, 7.985], [0.315, 0.647, 5.965], [1.135, 8.287, 9.974], [5.934, 2.507, 5.559], [5.158, 8.145, 8.324], [7.621, 2.159, 18.117], [9.194, 4.232, 12.18], [3.195, 1.134, 8.994], [2.922, 4.048, 15.083], [5.305, 6.587, 7.942], [7.834, 7.281, 18.564], [7.894, 6.068, 7.461], [5.104, 4.843, 11.303], [7.062, 10.428, 5.514], [6.437, 3.082, 9.365], [6.581, 5.103, 5.402], [7.075, 1.338, 7.712], [5.059, 8.904, 5.276], [7.426, 7.683, 5.441], [5.186, 8.496, 9.877], [0.298, 6.401, 11.723], [6.113, 0.51, 10.149], [7.745, 3.618, 10.17], [0.003, 4.905, 5.989], [1.467, 10.311, 6.738], [2.9, 5.617, 5.783], [6.392, 8.9, 7.581], [5.436, 4.038, 5.867], [4.334, 3.624, 12.016], [5.227, 6.185, 12.17], [8.565, 2.17, 10.251], [0.161, 3.307, 5.835], [8.515, 2.015, 5.662], [6.769, 4.284, 11.363], [10.088, 5.268, 17.3], [0.467, 1.501, 10.47], [2.744, 2.432, 9.873], [0.15, 4.867, 12.314], [6.079, 1.583, 8.927], [7.073, 1.446, 6.093], [10.377, 5.223, 7.587], [4.625, 1.343, 8.291], [3.629, 8.592, 5.947], [8.655, 4.806, 9.547], [6.535, 8.962, 5.942], [9.963, 1.967, 6.365], [4.356, 5.309, 8.206], [1.245, 3.887, 11.558], [9.2, 5.596, 5.267], [1.66, 2.411, 11.078], [3.469, 10.454, 10.088], [4.953, 9.946, 10.603], [9.71, 10.137, 9.253], [1.372, 5.433, 5.315], [4.016, 4.548, 5.196], [2.956, 5.472, 7.408], [5.168, 4.098, 7.482], [2.117, 0.875, 7.812], [2.416, 3.206, 17.804], [3.246, 7.139, 5.375], [9.157, 5.873, 8.44], [8.283, 5.059, 14.921], [4.176, 6.79, 23.356], [7.875, 0.598, 19.062], [0.679, 9.604, 23.311], [4.022, 1.946, 17.81], [4.14, 3.276, 19.711], [0.678, 2.985, 21.821], [4.179, 8.236, 21.834], [2.402, 0.6, 17.559], [5.93, 4.4, 21.34], [2.436, 9.787, 19.235], [9.281, 2.585, 18.134], [5.3, 9.627, 17.575], [4.178, 2.984, 21.824], [10.064, 0.109, 17.327], [4.397, 1.27, 15.912], [5.93, 9.65, 21.35], [0.678, 4.35, 23.296], [7.676, 9.604, 23.311], [7.68, 4.351, 23.296], [2.428, 4.398, 21.34], [7.666, 3.214, 19.781], [2.134, 1.477, 12.398], [0.749, 1.886, 18.0], [7.676, 1.546, 23.352], [0.682, 0.47, 19.567], [7.676, 6.791, 23.355], [7.523, 1.387, 16.606], [5.927, 5.646, 22.926], [6.303, 0.251, 15.152], [4.176, 1.544, 23.354], [0.678, 8.238, 21.837], [9.333, 0.916, 15.546], [10.008, 4.177, 15.39], [2.429, 1.87, 21.539], [9.428, 7.123, 21.545], [7.678, 8.237, 21.835], [9.427, 9.65, 21.355], [5.872, 4.276, 19.189], [5.927, 7.123, 21.543], [2.427, 9.651, 21.352], [9.427, 5.645, 22.926], [9.426, 0.403, 22.935], [2.428, 5.646, 22.926], [0.73, 8.445, 19.576], [9.421, 4.405, 19.132], [0.678, 1.546, 23.351], [9.53, 9.841, 19.108], [5.927, 0.399, 22.933], [4.76, 3.97, 17.198], [0.713, 7.008, 18.023], [5.96, 1.912, 18.521], [6.656, 6.988, 17.496], [0.718, 3.288, 19.642], [7.975, 5.891, 19.384], [4.011, 0.654, 19.474], [9.427, 1.871, 21.541], [4.182, 9.602, 23.308], [7.498, 8.539, 19.59], [4.179, 4.35, 23.297], [4.148, 8.573, 19.729], [0.774, 5.808, 19.531], [9.274, 7.878, 17.991], [5.88, -0.171, 19.314], [9.429, 4.398, 21.339], [5.926, 1.871, 21.54], [7.677, 2.985, 21.822], [2.428, 7.124, 21.544], [2.335, 5.767, 17.427], [2.514, 4.621, 19.282], [2.428, 0.401, 22.934], [4.417, 6.282, 15.902], [0.678, 6.79, 23.355], [7.503, 3.576, 13.372], [6.566, 5.208, 16.016], [8.994, 2.605, 14.548], [0.538, 4.91, 13.926], [4.444, 7.912, 13.028], [1.42, -0.072, 13.077], [3.503, 4.895, 16.343], [2.632, 9.669, 13.969], [2.437, 8.415, 17.535], [8.103, -0.408, 14.804], [6.177, 1.597, 13.758], [0.631, 9.144, 12.254], [3.358, 9.846, 15.947], [7.251, 3.891, 17.598], [0.415, 2.451, 16.131], [4.33, 2.714, 13.822], [5.065, 9.135, 14.94], [5.724, 4.108, 14.51], [4.405, 5.74, 19.17], [2.651, 7.526, 12.108], [4.541, 7.509, 17.9], [0.348, 0.383, 14.246]]}, "run_times": ["melt and quench of 2 cells with the learned potential PET-MAD, 64 runs (166 atoms): 2,154 to 5,784 s each on 4 vCPUs (AMD EPYC, Intel Xeon).", "r²SCAN relaxation, 128 runs (166 atoms): 105 to 1,331 s each on 16 vCPUs (AMD EPYC, Intel Xeon).", "HSE06 single point, 4 runs (166 atoms): 448 to 877 s each on 16 vCPUs (AMD EPYC, Intel Xeon)."]}